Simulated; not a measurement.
{"formula": "KNaFeSi4O10", "space_group": "P-1", "property": "magnetic ground state among collinear orders", "method": {"name": "r²SCAN+U (U = 2.5 eV on Fe)", "program": "dft", "known_error": "On oxides and halides with a U in our tests, it told rightly whether a magnet has a net moment or is an antiferromagnet in 158 of 184, missed measured ordered moments by 0.3 μB on average, and gave an order to 10 of 11 that really have none. Its competing phases and elements may have used one too. Put on one zero, their energies agreed within 0.13 meV per atom in nine of ten, but about one magnetic run in fifty ended in another state."}, "notes": ["The moments are spins alone, and a site's is that within a sphere whose radius is about 0.4 of its atom's shortest bond.", "A label such as O1 counts that element's sites, in the structure's order.", "In our tests on oxides, the gap in r²SCAN with a U missed measured ones by 0.5 eV on average, and was about as often too wide as too narrow."], "caution": "Some of these results are doubtful; see the notes after them.", "values": {"magnetic_order": "ferromagnetic", "kind_of_order_is_decided_in_this_method": false, "net_moment_μB_per_formula_unit": 4.0, "magnetisation_T": 0.2, "site_moments_μB": {"Fe": 3.4, "O1": 0.04, "O4": 0.03}, "list_of_orders": [{"order": "spins opposed in none of the Fe–Fe pairs at 3.35 Å, none at 5.68 Å, all at 5.90 Å and all at 7.54 Å", "energy_meV_per_magnetic_atom": -0.1}, {"order": "spins opposed in none of the Fe–Fe pairs at 3.35 Å, none at 5.68 Å, all at 5.90 Å and none at 7.54 Å", "energy_meV_per_magnetic_atom": -0.1}, {"order": "spins opposed in none of the Fe–Fe pairs at 3.35 Å, all at 5.68 Å, all at 5.90 Å and all at 7.54 Å", "energy_meV_per_magnetic_atom": 0.0}, {"order": "spins opposed in none of the Fe–Fe pairs at 3.35 Å, all at 5.68 Å, all at 5.90 Å and none at 7.54 Å", "energy_meV_per_magnetic_atom": 0.0}, {"order": "parallel spins", "energy_meV_per_magnetic_atom": 0}, {"order": "spins opposed in all of the Fe–Fe pairs at 3.35 Å, all at 5.68 Å, none at 5.90 Å and none at 7.54 Å", "energy_meV_per_magnetic_atom": 2.0}]}, "structure": {"cell": {"a": 6.99, "b": 8.118, "c": 9.952, "alpha": 104.68, "beta": 101.24, "gamma": 114.37}, "sites": [["K", "2i", 0.1742, 0.3067, 0.0096], ["Na", "2i", 0.2485, 0.7823, 0.4093], ["Fe", "2i", 0.2503, 0.1992, 0.5918], ["Si", "2i", 0.1024, 0.8674, 0.7283], ["Si", "2i", 0.2537, 0.5847, 0.7849], ["Si", "2i", 0.3275, 0.1278, 0.2709], ["Si", "2i", 0.424, 0.8051, 0.1316], ["O", "2i", 0.0853, 0.908, 0.5797], ["O", "2i", 0.0865, 0.6561, 0.7115], ["O", "2i", 0.0946, 0.1296, 0.2079], ["O", "2i", 0.147, 0.355, 0.7173], ["O", "2i", 0.2789, 0.9175, 0.1592], ["O", "2i", 0.2925, 0.648, 0.9618], ["O", "2i", 0.3323, 0.0372, 0.8639], ["O", "2i", 0.3941, 0.1458, 0.4377], ["O", "2i", 0.4371, 0.6981, 0.2427], ["O", "2i", 0.4934, 0.6991, 0.7651]], "relaxed_in": "r²SCAN+U (U = 2.5 eV on Fe)", "starting_structure": "a measured one from the Crystallography Open Database"}, "ground_state": {"method": "r²SCAN+U", "program": "dft", "energy_above_hull_meV_per_atom": 0}, "notes_on_the_results": {"notes": ["By their coarse meshes of k-points, the list's energies can be several meV off.", "The lowest calculated mixture of competing phases rests on the fitted energy of Fe, with which that metal's compounds are usually off by 0.1 eV for each of its atoms, and seldom by over 0.3. Alloys and other metal-rich compounds of Fe are left out in r²SCAN+U, and one of them might lower the mixture.", "The magnetic order is undecided, since the lowest states are too close to rank with confidence. One of them has opposed spins and no net moment, and the values are for another.", "No state is clearly lower than this one, of those found from 18 collinear starts. The list's distances and energies, per Fe, are from rougher runs with fewer k-points, on the structure relaxed from parallel spins. With the full k-points, and relaxed only where that promised a gain, the best other state lies 0.1 meV per Fe lower. That is so slight that parallel spins are shown by convention. In the rougher runs, an opposed order at +2.1 meV per Fe has a gap in r²SCAN+U that is 0.10 eV wider than parallel spins'. The list leaves out further states, from 0.0 up.", "The electrons with a U may settle in several states, and this is the lowest that a search found in this cell."]}}